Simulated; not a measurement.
{"formula": "Hf2ON2", "space_group": "P2_1/c", "property": "band gap", "method": {"name": "HSE06, without phonons or spin–orbit coupling, but for the values that name the coupling", "program": "dft", "known_error": "In our tests on 150 semiconductors to which it gave 1 to 4 eV, HSE06 missed the measured gap by 0.3 eV on average, and was up to about 1 eV too narrow in ionic ones."}, "notes": ["The change that spin–orbit coupling makes to the gap is from HSE06 made self-consistent with it."], "structure": {"cell": {"a": 5.815, "b": 6.657, "c": 6.022, "beta": 91.88}, "sites": [["Hf", "4e", 0.2313, 0.1304, 0.3913], ["Hf", "4e", 0.2553, 0.6217, 0.4178], ["O", "4e", 0.3451, 0.6134, 0.0838], ["N", "4e", 0.0101, 0.6271, 0.7372], ["N", "4e", 0.3688, 0.1355, 0.0847]], "relaxed_in": "r²SCAN", "starting_structure": "a calculated one from the Materials Project"}, "values": {"band_gap_eV": 3.31, "gap_type": "direct", "valence_top_at": "Γ", "conduction_bottom_at": "Γ", "least_direct_gap_eV": 3.31, "band_gap_with_spin_orbit_eV": 3.3, "least_direct_gap_with_spin_orbit_eV": 3.3}, "ground_state": {"method": "r²SCAN", "program": "dft", "energy_above_hull_meV_per_atom": 94, "band_gap_eV": 2.58, "band_gap_with_spin_orbit_eV": 2.58, "magnetic_order": "none"}, "notes_on_the_results": {"notes": ["The remaining notes are on the crystal's structure and ground state.", "The crystal lies 94 meV per atom above another structure of this formula, one from the Materials Project in space group P1."]}, "run_times": {"this_property": ["HSE06 single point with band energies (20 atoms, 48 k-points, bands at 3 k-points): 77 s on 16 vCPUs (AMD EPYC).", "HSE06 single point (20 atoms, 3×3×3 k-mesh): 29 s on 16 vCPUs (AMD EPYC).", "HSE06+SOC single point (20 atoms, 3×3×3 k-mesh): 89 s on 16 vCPUs (AMD EPYC).", "Together these used 52 vCPU-minutes."]}}